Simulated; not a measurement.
{"series": "CF4* → CF3* + F*, on the clean faces of conductors", "what_changes": "the face", "about": "These values are gathered from the members' own records, and the series may have further members that aren't given here. A pair of members is compared in the methods that have both. The methods disagree on it if two put it in opposite orders, each by more than any stated margin, and it's otherwise too close to tell if one is within that margin. Signs are counted likewise. A percentage is null where the mean size is within the margin. Agreement between methods doesn't show that they're right.", "quantities": [{"quantity": "the reaction's energy, in eV", "methods_and_checks": ["Plane-wave PAW DFT. rev-vdW-DF2 made the structures and vibrations, from starts that learned potentials proposed, and r²SCAN+rVV10, optB88-vdW and RPBE are single points on those structures. optB88-vdW is close kin to rev-vdW-DF2, so their agreement shows little, and RPBE has no dispersion, so it binds large fragments too weakly. A star marks what is adsorbed. Each fragment is alone in its cell on a clean face, where a film that grows is crowded and rough. Energies are electronic, with no zero-point energy unless they say so. Against 9 binding energies of H, O and small molecules on Ru, Rh and Ir, derived from measurements, the mean absolute error was 0.33 eV (29% of the mean size) in rev-vdW-DF2, 0.49 (43%) in r²SCAN+rVV10, 0.33 (29%) in optB88-vdW and 0.29 (25%) in RPBE. In rev-vdW-DF2, all of them were too strong. RPBE's error is mostly that of NH₃ and two alkanes, which it binds too weakly or not at all. In rev-vdW-DF2, 7 differences between them of over 0.2 eV (0.61 on average) were 25% off, and 100% had the right sign. So rev-vdW-DF2 missed our pass mark (0.2 eV and 25%, with differences under 50% off and 85% right in sign). Trends between faces are barely tested. No measured case had a halogen, a precursor or a large ligand, or was on Mo or a compound."], "members": [{"member": "Co(0001)", "rev-vdW-DF2": -0.47, "r²SCAN+rVV10": -0.7, "optB88-vdW": -0.57, "RPBE": 0.13}, {"member": "Cu(111)", "rev-vdW-DF2": 0.23, "r²SCAN+rVV10": -0.05, "optB88-vdW": 0.13, "RPBE": 0.73}, {"member": "Ir(100)", "rev-vdW-DF2": -0.42, "r²SCAN+rVV10": -0.61, "optB88-vdW": -0.49, "RPBE": 0.09}, {"member": "Ir(111)", "rev-vdW-DF2": -0.13, "r²SCAN+rVV10": -0.26, "optB88-vdW": -0.19, "RPBE": 0.33}, {"member": "Ir(211)", "rev-vdW-DF2": -0.96, "r²SCAN+rVV10": -1.15, "optB88-vdW": -0.99, "RPBE": -0.61}, {"member": "Mo(110)", "rev-vdW-DF2": -1.81, "r²SCAN+rVV10": -1.99, "optB88-vdW": -1.93, "RPBE": -1.12}, {"member": "Pt(111)", "rev-vdW-DF2": 0.44, "r²SCAN+rVV10": 0.27, "optB88-vdW": 0.4, "RPBE": 0.86}, {"member": "Rh(100)", "rev-vdW-DF2": -0.43, "r²SCAN+rVV10": -0.64, "optB88-vdW": -0.52, "RPBE": 0.04}, {"member": "Rh(111)", "rev-vdW-DF2": -0.13, "r²SCAN+rVV10": -0.36, "optB88-vdW": -0.21, "RPBE": 0.38}, {"member": "Rh(211)", "rev-vdW-DF2": -0.79, "r²SCAN+rVV10": -0.95, "optB88-vdW": -0.84, "RPBE": -0.47}, {"member": "Ru(0001)", "rev-vdW-DF2": -0.64, "r²SCAN+rVV10": -0.81, "optB88-vdW": -0.71, "RPBE": -0.03}, {"member": "W(110)", "rev-vdW-DF2": -1.69, "r²SCAN+rVV10": -1.85, "optB88-vdW": -1.77, "RPBE": -1.0}], "agreement": {"margin": 0.05, "all methods but RPBE": {"on_each_member's_sign": {"agree": 11, "disagree": 0, "too_close_to_tell": 1}, "on_each_pair's_order": {"agree": 62, "disagree": 0, "too_close_to_tell": 4}}, "all methods": {"on_each_member's_sign": {"agree": 5, "disagree": 4, "too_close_to_tell": 3}, "on_each_pair's_order": {"agree": 62, "disagree": 1, "too_close_to_tell": 3}}, "r²SCAN+rVV10 against rev-vdW-DF2": {"on_each_member's_sign": {"agree": 11, "disagree": 0, "too_close_to_tell": 1}, "on_each_pair's_order": {"agree": 62, "disagree": 0, "too_close_to_tell": 4}, "mean_difference": -0.192, "mean_absolute_difference_as_percent_of_the_mean_size": 28.3, "mean_absolute_difference_in_changes_between_members_as_percent_of_their_mean_size": 5.9}, "optB88-vdW against rev-vdW-DF2": {"on_each_member's_sign": {"agree": 12, "disagree": 0}, "on_each_pair's_order": {"agree": 62, "disagree": 0, "too_close_to_tell": 4}, "mean_difference": -0.0742, "mean_absolute_difference_as_percent_of_the_mean_size": 10.9, "mean_absolute_difference_in_changes_between_members_as_percent_of_their_mean_size": 4.0}, "RPBE against rev-vdW-DF2": {"on_each_member's_sign": {"agree": 6, "disagree": 4, "too_close_to_tell": 2}, "on_each_pair's_order": {"agree": 62, "disagree": 0, "too_close_to_tell": 4}, "mean_difference": 0.511, "mean_absolute_difference_as_percent_of_the_mean_size": 75.3, "mean_absolute_difference_in_changes_between_members_as_percent_of_their_mean_size": 17.9}}}, {"quantity": "the barrier, as the rise from the reactants to the highest of them, the top and the products, in eV", "methods_and_checks": ["Plane-wave PAW DFT. rev-vdW-DF2 made the structures and vibrations, from starts that learned potentials proposed, and r²SCAN+rVV10, optB88-vdW and RPBE are single points on those structures. optB88-vdW is close kin to rev-vdW-DF2, so their agreement shows little, and RPBE has no dispersion, so it binds large fragments too weakly. A star marks what is adsorbed. Each fragment is alone in its cell on a clean face, where a film that grows is crowded and rough. Energies are electronic, with no zero-point energy unless they say so. Against 15 barriers of small molecules on Ru, Rh, Ir and NiAl, derived from measurements (three are those of functionals that match molecular beams, one of them RPBE), the mean absolute error was 0.41 eV (46% of the mean size) in rev-vdW-DF2, 0.50 (55%) in r²SCAN+rVV10, 0.35 (39%) in optB88-vdW and 0.16 (18%) in RPBE. On average rev-vdW-DF2 put the 7 from the gas 0.56 eV (77%) too low, the 5 splittings on the surface 0.29 eV (31%) too low and the 3 recombinations 0.28 eV (22%) too high. In rev-vdW-DF2, 29 differences between them of over 0.2 eV (0.87 on average) were 58% off, and 86% had the right sign. So rev-vdW-DF2 missed our pass mark (0.2 eV and 25%, with differences under 50% off and 85% right in sign). RPBE met it. Trends between faces are barely tested. No measured case had a halogen, a precursor or a large ligand, or was on Mo or a silicide."], "members": [{"member": "Co(0001)", "rev-vdW-DF2": 1.52, "r²SCAN+rVV10": 1.45, "optB88-vdW": 1.46, "RPBE": 1.71}, {"member": "Cu(111)", "rev-vdW-DF2": 1.81, "r²SCAN+rVV10": 1.75, "optB88-vdW": 1.74, "RPBE": 1.98}, {"member": "Ir(100)", "rev-vdW-DF2": 1.97, "r²SCAN+rVV10": 1.98, "optB88-vdW": 1.89, "RPBE": 2.07}, {"member": "Ir(111)", "rev-vdW-DF2": 2.06, "r²SCAN+rVV10": 2.04, "optB88-vdW": 1.98, "RPBE": 2.21}, {"member": "Ir(211)", "rev-vdW-DF2": 1.62, "r²SCAN+rVV10": 1.62, "optB88-vdW": 1.56, "RPBE": 1.64}, {"member": "Mo(110)", "rev-vdW-DF2": 1.06, "r²SCAN+rVV10": 1.16, "optB88-vdW": 1.0, "RPBE": 1.34}, {"member": "Pt(111)", "note": "The top has a moment in r²SCAN+rVV10 that differs from rev-vdW-DF2's by over 2 μB, so that energy may include the slab's own magnetism. The top had the program's warning on its electronic state: unconfirmed state.", "rev-vdW-DF2": 2.53, "r²SCAN+rVV10": 2.42, "optB88-vdW": 2.48, "RPBE": 2.87}, {"member": "Rh(100)", "note": "The top had the program's warning on its electronic state: unconfirmed state.", "rev-vdW-DF2": 1.77, "r²SCAN+rVV10": 1.73, "optB88-vdW": 1.7, "RPBE": 1.86}, {"member": "Rh(111)", "note": "The top has a moment, but r²SCAN+rVV10 would make the whole slab a magnet. So that method ran without spin, and its energy includes rev-vdW-DF2's change with spin, of -0.18 eV. ", "rev-vdW-DF2": 2.05, "r²SCAN+rVV10": 2.27, "optB88-vdW": 1.96, "RPBE": 2.18}, {"member": "Rh(211)", "note": "The top has a moment, but r²SCAN+rVV10 would make the whole slab a magnet. So that method ran without spin, and its energy includes rev-vdW-DF2's change with spin, of -0.16 eV. ", "rev-vdW-DF2": 1.57, "r²SCAN+rVV10": 1.83, "optB88-vdW": 1.53, "RPBE": 1.54}, {"member": "Ru(0001)", "rev-vdW-DF2": 1.6, "r²SCAN+rVV10": 1.63, "optB88-vdW": 1.54, "RPBE": 1.77}, {"member": "W(110)", "rev-vdW-DF2": 1.17, "r²SCAN+rVV10": 1.26, "optB88-vdW": 1.12, "RPBE": 1.44}], "agreement": {"margin": 0.05, "all methods but RPBE": {"on_each_member's_sign": {"agree": 12, "disagree": 0}, "on_each_pair's_order": {"agree": 58, "disagree": 2, "too_close_to_tell": 6}}, "all methods": {"on_each_member's_sign": {"agree": 12, "disagree": 0}, "on_each_pair's_order": {"agree": 57, "disagree": 6, "too_close_to_tell": 3}}, "r²SCAN+rVV10 against rev-vdW-DF2": {"on_each_member's_sign": {"agree": 12, "disagree": 0}, "on_each_pair's_order": {"agree": 58, "disagree": 2, "too_close_to_tell": 6}, "mean_difference": 0.0342, "mean_absolute_difference_as_percent_of_the_mean_size": 4.9, "mean_absolute_difference_in_changes_between_members_as_percent_of_their_mean_size": 28.1}, "optB88-vdW against rev-vdW-DF2": {"on_each_member's_sign": {"agree": 12, "disagree": 0}, "on_each_pair's_order": {"agree": 60, "disagree": 0, "too_close_to_tell": 6}, "mean_difference": -0.0642, "mean_absolute_difference_as_percent_of_the_mean_size": 3.7, "mean_absolute_difference_in_changes_between_members_as_percent_of_their_mean_size": 3.6}, "RPBE against rev-vdW-DF2": {"on_each_member's_sign": {"agree": 12, "disagree": 0}, "on_each_pair's_order": {"agree": 59, "disagree": 1, "too_close_to_tell": 6}, "mean_difference": 0.157, "mean_absolute_difference_as_percent_of_the_mean_size": 9.4, "mean_absolute_difference_in_changes_between_members_as_percent_of_their_mean_size": 26.9}}}]}